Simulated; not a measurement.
{"property": "hyperfine couplings of a paramagnetic defect, as ESR and ENDOR would see them", "host": "silicon", "formula": "Si", "defect": "Sn on a site of Si next to an interstitial C", "symbol": "Sn_Si–C_i", "charge": 1, "spin_S": "1/2", "method": "Every coupling is calculated by DFT, and not measured, in the plane-wave PAW program VASP 6.6.1 (a patched build), with the tensors as in Szász, Hornos, Marsman and Gali (Phys. Rev. B 88, 075202). Each is under its method's name: the screened hybrid HSE06; DD-PBE0, an unscreened hybrid with a share of 1/ε∞ = 0.089 of exact exchange (with ε∞ from HSE06 in our DFT code); the meta-GGA r²SCAN; or the GGA PBEsol. With less exact exchange a trapped carrier tends to spread further. The cell has 216 sites, on r²SCAN's lattice from our DFT code, with the Γ point alone, a cutoff of 400 eV and the PAW files C, Si_GW and Sn_d_GW. The starting structure and the spin came from an earlier search over sites, shapes and spins, in r²SCAN and HSE06 in our DFT code. HSE06 relaxed it at that spin, aiming at forces under 0.05 eV/Å. Each method was then made self-consistent at that one structure and spin, from HSE06's orbitals. To show the one k-point's error, which is probably smaller in the hybrids, PBEsol was also run on a 2×2×2 Monkhorst–Pack mesh. The contact term includes VASP's perturbative term for the core's polarisation at C, which VASP finds with a GGA's potential in every method. It leaves out the frozen core's polarisation at Si and Sn. The calculation is scalar-relativistic, with no spin–orbit coupling, and so has no g shift and no orbital term. It has no vibrations either. Nuclear spins, moments and abundances are from EasySpin's table, after Stone (IAEA INDC(NDS)-0658 and 0650).", "lab_check": "For nuclei other than transition-metal guests' own, the method passed its check against 73 measured couplings of 45 centres: HSE06's median error in a coupling's size was 7%, with 65 within 30%. DD-PBE0's was 7%, r²SCAN's 10% and PBEsol's 19%. HSE06's median error in 16 measured quadrupole couplings' sizes was 8%, and 58 of 71 centres had the point group of their source's model. Signs weren't checked, and many of the measured values were read from abstracts or from others' tables. Another 8 measured centres have no finished calculation.", "known_error": "In tests in HSE06 on a few centres, the largest coupling of the atom with the most spin changed by up to 7% in a cell twice as large (5 centres, in SiC, AlN, Si₃N₄ and HfO₂), by up to 3% with a higher cutoff and finer grids (9 centres), and by under 1% when relaxed further (10). In the first two of those tests, weaker couplings changed by up to 11% and 6%. All of those were at the Γ point. For five more centres in smaller cells of InGaZnO₄, In₂O₃ and ZnO, three of them at a mean-value point, the higher cutoff and finer grids changed none by over 4%. In narrower gaps the spin reaches further, and the errors are larger: for Se⁺ in Si, in PBEsol, 512 sites on a mesh changed the nearest Si's coupling by about 20%, and a weaker one by over a factor of two. Each PAW file was tested on a few small radicals or free ions, against all-electron X2C in PySCF in the same functional, with the coupling's operator by our own code. Each isotope below has VASP's error in a for the worst test with s-like spin, and for the worst with pure p or d spin, whose a comes from polarisation alone, where there was such a test. Those errors are percentages of the all-electron HSE06 value, and a positive one lies on the side away from zero. With p or d spin, much of r²SCAN's and PBEsol's difference from HSE06 in a is this error in the core's treatment, so b and the atoms' spins compare the functionals more fairly. The field gradients weren't tested in that way. Quadrupole couplings of B, Zn, Ga, Ge and In may be somewhat off. Searching 61 defects again, with three times the random moves, found a lower state at 7 of their 183 stable charges (4%).", "definitions": "Couplings are for H = S·A·I, with the state's whole spin S, and include the sign of the isotope's magnetic moment. The isotropic part a is the contact term. The axial part b is half of the dipolar principal value of largest size, so an axial tensor has a + 2b along its axis and a − b across it. At g = 2, 28.0 MHz splits a line by 1 mT. Vzz is the electric field gradient's principal value of largest size, and η is |Vxx − Vyy|/|Vzz|. In the methods other than HSE06, b and Vzz are from the principal values whose axes lie nearest to HSE06's. An atom's spin is the net spin, in electrons, of all the space that is nearer to it than to any other atom, so a vacancy's is shared among its neighbours. The parts by angular momentum are those within its PAW sphere, which misses much of a diffuse orbital and can take in some of a neighbour's. Places are in Å from the defect's middle. They and the axes are in the Cartesian frame of the primitive cell below. A small v is a vacancy.", "notes": ["In PBEsol the largest coupling of the atom with the most spin differs between the one k-point and the mesh by 54% of the larger, so the other methods' values may be rough too."], "structure_in_HSE06": {"in_words": "One C lies between the sites, with 3 Si at 1.78 to 1.83 Å. One Sn lies 0.31 Å from a 4-fold site of Si, with 5 Si at 2.55 to 3.25 Å. Those two atoms are 3.88 Å apart. Of the host's other atoms, these have drawn apart: Si–Si from 2.36 to 3.17 Å.", "atoms_as_element_x_y_z_spin": ["C -1.31 1.31 -0.57 0.55", "Sn 1.31 -1.31 0.57 0.00", "Si -0.95 0.95 1.13 0.01", "Si -2.55 2.55 -1.09 0.02", "Si -0.11 0.11 -1.23 0.01", "Si 2.99 -0.04 2.00 0.00", "Si 0.04 -2.99 2.00 0.00", "Si 2.86 -2.86 -0.90 0.00", "Si -1.17 3.99 -2.31 0.04", "Si -3.99 1.17 -2.31 0.04"]}, "spin_on_all_atoms_by_element": {"HSE06": {"C": 0.56, "Si": 0.45, "Sn": 0.0}, "DD-PBE0": {"C": 0.45, "Si": 0.55, "Sn": 0.0}, "r²SCAN": {"C": 0.52, "Si": 0.48, "Sn": 0.0}, "PBEsol": {"C": 0.18, "Si": 0.81, "Sn": 0.0}, "PBEsol on the mesh": {"C": 0.39, "Si": 0.61, "Sn": 0.0}}, "isotopes": {"¹³C": {"I": "1/2", "γ/2π_MHz/T": 10.708, "natural_abundance_percent": 1.07, "tests_on_radicals": {"with s-like spin": {"all_electron_a_in_HSE06_MHz": 288, "VASP's_error_percent": {"HSE06": 1, "r²SCAN": 9, "PBEsol": 5}}, "with pure p spin": {"all_electron_a_in_HSE06_MHz": 83.2, "VASP's_error_percent": {"HSE06": 5, "r²SCAN": 40, "PBEsol": 19}}, "VASP's_error_in_b_in_HSE06_percent": 3}}, "¹¹⁹Sn": {"I": "1/2", "γ/2π_MHz/T": -15.966, "natural_abundance_percent": 8.59, "tests_on_radicals": {"with s-like spin": {"all_electron_a_in_HSE06_MHz": -4108, "VASP's_error_percent": {"HSE06": -2, "r²SCAN": -3, "PBEsol": 4}}, "with pure p spin": {"all_electron_a_in_HSE06_MHz": -1134, "VASP's_error_percent": {"HSE06": -9, "r²SCAN": -22, "PBEsol": 8}}, "VASP's_error_in_b_in_HSE06_percent": 0}}, "²⁹Si": {"I": "1/2", "γ/2π_MHz/T": -8.465, "natural_abundance_percent": 4.6832, "tests_on_radicals": {"with s-like spin": {"all_electron_a_in_HSE06_MHz": -416, "VASP's_error_percent": {"HSE06": 1, "r²SCAN": -5, "PBEsol": 2}}, "with pure p spin": {"all_electron_a_in_HSE06_MHz": -145, "VASP's_error_percent": {"HSE06": 3, "r²SCAN": -15, "PBEsol": 8}}, "VASP's_error_in_b_in_HSE06_percent": -1}}}, "about_the_shells": "No symmetry was imposed on the runs. The approximate point group has those of the crystal's operations that keep the nearby atoms within 0.07 Å (0.2 Å in a flexible network, if its bonds match), and the main spins and their couplings within 15%, in HSE06 or on a mesh if one was run. Spins and tensors are averaged over it, since the supercell and its k-point often have less symmetry than the defect. Where they split like nuclei by more than that, the group found is too low. A shell is the nuclei of one element that lie about as far from the defect's middle and whose principal values match within about 5% of the largest, by symmetry or by chance. Its values are their mean, and its place, neighbours and axis are those of one of them. Only the defect's own atoms, those with the most spin and the most strongly coupled are given, and none that lies nearly as close to the defect's image in the next cell. The values are for one frozen structure, whose spin can be gathered on fewer atoms than ESR finds. A real centre that hops or tunnels between like distortions shows their average, and one on another of the host's sites may differ.", "approximate_point_group": "Cs", "shells": [{"nucleus": "¹³C", "count": 1, "role": "the defect's own and the one with the most spin in HSE06", "caution": "Some of these results are doubtful; see the notes after them.", "place_Å": "-1.31 1.31 -0.57", "neighbours": "3 Si at 1.78 to 1.83 Å", "spin_on_each_atom": {"HSE06": 0.555, "DD-PBE0": 0.451, "r²SCAN": 0.521, "PBEsol": 0.184, "PBEsol on the mesh": 0.387}, "spin_in_its_sphere_in_HSE06": {"s": 0.017, "p": 0.28}, "isotropic_a_MHz": {"HSE06": 56.3, "DD-PBE0": 39.2, "r²SCAN": 94.7, "PBEsol": 14.1, "PBEsol on the mesh": 32.1}, "core's_part_of_a_in_HSE06_MHz": -58.4, "axial_b_MHz": {"HSE06": 49.2, "DD-PBE0": 40.5, "r²SCAN": 47.9, "PBEsol": 16.0, "PBEsol on the mesh": 34.0}, "principal_values_in_HSE06_MHz": [155, 7.52, 6.71], "axis_of_b_in_HSE06": "0.71 0.71 0.00", "notes_on_the_results": {"caution": ["Between the one k-point and the mesh, PBEsol differs by over a third in this shell's largest hyperfine coupling, so every method is rough there."]}}, {"nucleus": "¹¹⁹Sn", "count": 1, "role": "the defect's own", "place_Å": "1.31 -1.31 0.57", "from_the_nearest_atom_with_the_most_spin_Å": 3.88, "neighbours": "4 Si at 2.55 to 2.70 Å", "spin_on_each_atom": {"HSE06": 0.0, "DD-PBE0": 0.0, "r²SCAN": 0.001, "PBEsol": 0.002, "PBEsol on the mesh": 0.001}, "spin_in_its_sphere_in_HSE06": {"p": -0.001}, "isotropic_a_MHz": {"HSE06": 9.36, "DD-PBE0": 12.2, "r²SCAN": 14.4, "PBEsol": 14.8, "PBEsol on the mesh": 14.8}, "axial_b_MHz": {"HSE06": -1.43, "DD-PBE0": -1.16, "r²SCAN": -1.39, "PBEsol": 1.12, "PBEsol on the mesh": -0.99}, "principal_values_in_HSE06_MHz": [11.5, 10.1, 6.49], "axis_of_b_in_HSE06": "-0.08 0.08 0.99"}, {"nucleus": "²⁹Si", "count": 2, "caution": "Some of these results are doubtful; see the notes after them.", "place_Å": "-2.61 -0.34 2.09", "from_the_nearest_atom_with_the_most_spin_Å": 3.39, "neighbours": "4 Si at 2.31 to 2.36 Å", "spin_on_each_atom": {"HSE06": 0.04, "DD-PBE0": 0.036, "r²SCAN": 0.04, "PBEsol": 0.015, "PBEsol on the mesh": 0.036}, "spin_in_its_sphere_in_HSE06": {"s": 0.004, "p": 0.017, "d": 0.001}, "isotropic_a_MHz": {"HSE06": -37.2, "DD-PBE0": -37.3, "r²SCAN": -42.4, "PBEsol": -25.7, "PBEsol on the mesh": -34.7}, "axial_b_MHz": {"HSE06": -5.73, "DD-PBE0": -4.82, "r²SCAN": -5.31, "PBEsol": -1.61, "PBEsol on the mesh": -4.91}, "principal_values_in_HSE06_MHz": [-48.7, -31.8, -31.2], "axis_of_b_in_HSE06": "-0.53 -0.48 0.70", "notes_on_the_results": {"caution": ["Between the one k-point and the mesh, PBEsol differs by over a third in this shell's largest hyperfine coupling, so every method is rough there."]}}, {"nucleus": "²⁹Si", "count": 2, "caution": "Some of these results are doubtful; see the notes after them.", "place_Å": "-3.99 1.17 -2.31", "from_the_nearest_atom_with_the_most_spin_Å": 3.2, "neighbours": "4 Si at 2.33 to 2.36 Å", "spin_on_each_atom": {"HSE06": 0.037, "DD-PBE0": 0.038, "r²SCAN": 0.037, "PBEsol": 0.023, "PBEsol on the mesh": 0.036}, "spin_in_its_sphere_in_HSE06": {"s": 0.004, "p": 0.015, "d": 0.001}, "isotropic_a_MHz": {"HSE06": -30.9, "DD-PBE0": -25.6, "r²SCAN": -31.9, "PBEsol": -11.4, "PBEsol on the mesh": -22.6}, "axial_b_MHz": {"HSE06": -5.21, "DD-PBE0": -5.19, "r²SCAN": -5.15, "PBEsol": -3.21, "PBEsol on the mesh": -4.66}, "principal_values_in_HSE06_MHz": [-41.3, -26.1, -25.3], "axis_of_b_in_HSE06": "0.59 0.56 0.58", "notes_on_the_results": {"caution": ["Between the one k-point and the mesh, PBEsol differs by over a third in this shell's largest hyperfine coupling, so every method is rough there."]}}, {"nucleus": "²⁹Si", "count": 1, "caution": "Some of these results are doubtful; see the notes after them.", "place_Å": "-0.11 0.11 -1.23", "from_the_nearest_atom_with_the_most_spin_Å": 1.83, "neighbours": "1 C at 1.83 Å, 3 Si at 2.33 to 2.65 Å and 1 Sn at 2.70 Å", "spin_on_each_atom": {"HSE06": 0.012, "DD-PBE0": 0.018, "r²SCAN": 0.007, "PBEsol": 0.017, "PBEsol on the mesh": 0.022}, "spin_in_its_sphere_in_HSE06": {"s": -0.004, "p": -0.011, "d": 0.014}, "isotropic_a_MHz": {"HSE06": 39.1, "DD-PBE0": 29.6, "r²SCAN": 35.8, "PBEsol": 11.3, "PBEsol on the mesh": 19.3}, "axial_b_MHz": {"HSE06": -0.89, "DD-PBE0": -0.42, "r²SCAN": -0.94, "PBEsol": 0.26, "PBEsol on the mesh": -0.11}, "principal_values_in_HSE06_MHz": [40.6, 39.4, 37.3], "axis_of_b_in_HSE06": "-0.16 0.16 0.97", "notes_on_the_results": {"caution": ["Between the one k-point and the mesh, PBEsol differs by over a third in this shell's largest hyperfine coupling, so every method is rough there."]}}, {"nucleus": "²⁹Si", "count": 1, "caution": "Some of these results are doubtful; see the notes after them.", "place_Å": "-0.95 0.95 1.13", "from_the_nearest_atom_with_the_most_spin_Å": 1.78, "neighbours": "1 C at 1.78 Å and 3 Si at 2.31 to 2.65 Å", "spin_on_each_atom": {"HSE06": 0.009, "DD-PBE0": 0.012, "r²SCAN": 0.005, "PBEsol": 0.007, "PBEsol on the mesh": 0.016}, "spin_in_its_sphere_in_HSE06": {"s": -0.004, "p": -0.011, "d": 0.015}, "isotropic_a_MHz": {"HSE06": 38.9, "DD-PBE0": 26.1, "r²SCAN": 29.8, "PBEsol": 7.77, "PBEsol on the mesh": 18.3}, "axial_b_MHz": {"HSE06": -0.91, "DD-PBE0": -0.62, "r²SCAN": -0.98, "PBEsol": -0.18, "PBEsol on the mesh": -0.23}, "principal_values_in_HSE06_MHz": [39.8, 39.7, 37.0], "axis_of_b_in_HSE06": "-0.38 0.38 0.84", "notes_on_the_results": {"caution": ["Between the one k-point and the mesh, PBEsol differs by over a third in this shell's largest hyperfine coupling, so every method is rough there."]}}, {"nucleus": "²⁹Si", "count": 2, "place_Å": "1.59 1.28 -2.32", "from_the_nearest_atom_with_the_most_spin_Å": 3.39, "neighbours": "4 Si at 2.33 to 2.36 Å", "spin_on_each_atom": {"HSE06": 0.038, "DD-PBE0": 0.038, "r²SCAN": 0.039, "PBEsol": 0.025, "PBEsol on the mesh": 0.035}, "spin_in_its_sphere_in_HSE06": {"s": 0.003, "p": 0.016, "d": 0.001}, "isotropic_a_MHz": {"HSE06": -23.3, "DD-PBE0": -20.1, "r²SCAN": -25.9, "PBEsol": -11.1, "PBEsol on the mesh": -18.1}, "axial_b_MHz": {"HSE06": -5.33, "DD-PBE0": -5.38, "r²SCAN": -5.43, "PBEsol": -3.63, "PBEsol on the mesh": -4.71}, "principal_values_in_HSE06_MHz": [-34.0, -18.2, -17.7], "axis_of_b_in_HSE06": "0.61 0.56 -0.56"}, {"nucleus": "²⁹Si", "count": 1, "caution": "Some of these results are doubtful; see the notes after them.", "place_Å": "-2.55 2.55 -1.09", "from_the_nearest_atom_with_the_most_spin_Å": 1.82, "neighbours": "1 C at 1.82 Å and 3 Si at 2.34 to 2.40 Å", "spin_on_each_atom": {"HSE06": 0.015, "DD-PBE0": 0.022, "r²SCAN": 0.012, "PBEsol": 0.02, "PBEsol on the mesh": 0.028}, "spin_in_its_sphere_in_HSE06": {"s": -0.003, "p": -0.008, "d": 0.011}, "isotropic_a_MHz": {"HSE06": 29.7, "DD-PBE0": 21.8, "r²SCAN": 25.6, "PBEsol": 7.14, "PBEsol on the mesh": 14.0}, "axial_b_MHz": {"HSE06": -1.06, "DD-PBE0": -1.78, "r²SCAN": -1.16, "PBEsol": -1.95, "PBEsol on the mesh": -2.16}, "principal_values_in_HSE06_MHz": [31.8, 29.7, 27.5], "notes_on_the_results": {"caution": ["Between the one k-point and the mesh, PBEsol differs by over a third in this shell's largest hyperfine coupling, so every method is rough there."]}}], "agreement_between_methods": {"about": "Each is against HSE06. The overlap is 1 − Σ|s − s′|/Σ(|s| + |s′|) over all atoms, and is 1 where their spins are the same. The counts and the mean are over the shells above that have a principal value of 5 MHz or more in HSE06, and the mean is of the changes' sizes, in the principal value whose axis lies nearest to that of HSE06's largest.", "DD-PBE0": {"overlap_of_the_atoms'_spins": 0.89, "shells_with_the_same_sign_of_a": "8 of 8", "same_strongest_shell": true, "mean_change_in_the_largest_principal_value_percent": 19}, "r²SCAN": {"overlap_of_the_atoms'_spins": 0.95, "shells_with_the_same_sign_of_a": "8 of 8", "same_strongest_shell": true, "mean_change_in_the_largest_principal_value_percent": 15}, "PBEsol": {"overlap_of_the_atoms'_spins": 0.51, "shells_with_the_same_sign_of_a": "8 of 8", "same_strongest_shell": true, "mean_change_in_the_largest_principal_value_percent": 64}}, "host_crystal": {"space_group": "Fd-3m", "primitive_cell_Å": ["0.0000 2.7221 -2.7221", "-2.7221 -2.7221 0.0000", "0.0000 2.7221 2.7221"], "supercell_matrix": [[-3, -6, -3], [-3, 0, 3], [-3, 0, -3]], "nearest_image_Å": 16.3}, "run_times": ["a rough start in PBEsol or PBEsol+U, an HSE06 relaxation, and the couplings in HSE06 and then in the three other methods, and in PBEsol on a mesh, in VASP (217 atoms): 8,172 s on 32 vCPUs (AMD EPYC)."]}